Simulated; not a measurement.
{"formula": "Rh2AsTe", "space_group": "P4mm", "property": "one free layer's structure and bands, and the energy to peel it off the crystal", "method": {"name": "r²SCAN+rVV10", "program": "dft", "known_error": "In our tests its exfoliation energies lay within the wide scatter of measurements for three crystals and 35% under the one measurement for a fourth, and of gapless layers only graphene has been compared, whose work function it put 0.3 eV too low."}, "notes": ["The layer is polar, so its work functions are for its lower face and then its upper one, by the heights in its structure.", "The layer's values leave out spin–orbit coupling.", "The layer was relaxed with about 14 Å of vacuum between its images, keeping its symmetry, and wasn't tested for distortions or unstable vibrations. Its cell is converged to about 0.3% by its stress, with any steps made between relaxations in fixed cells.", "The space group and the ground state are the bulk crystal's, as are the sizes of the errors in the later notes, though their warnings about the method hold for the layer too."], "caution": "Some of these results are doubtful; see the notes after them.", "values": {"exfoliation_energy_meV_per_Å2": 31.2, "exfoliation_energy_meV_per_atom": 123, "layer_band_gap_eV": 0.0, "layer_states_at_fermi_level_per_eV_per_atom": 0.32, "layer_work_function_eV": [3.72, 4.31], "layer_step_in_vacuum_level_eV": 0.59, "layer_magnetic_order": "none", "layer_thickness_between_outermost_nuclei_Å": 2.99, "layer_strain_when_freed_percent": 0.0, "layer_spacing_in_the_crystal_Å": 5.53, "shortest_contact_between_layers_Å": 3.78}, "structure": {"free_layer": {"layer_group_in_its_standard_setting": "p4mm", "cell": {"a": 3.968, "b": 3.968, "gamma": 90.0}, "columns": ["element", "x", "y", "height_Å"], "atoms": [["Rh", 0.0, 0.5, 0.146], ["Rh", 0.5, 0.0, 0.146], ["As", 0.0, 0.0, 1.497], ["Te", 0.5, 0.5, -1.497]], "relaxed_in": "r²SCAN+rVV10"}, "bulk_crystal": {"cell": {"a": 3.968, "c": 5.529}, "sites": [["Rh", "2c", 0.5, 0, 0], ["As", "1a", 0, 0, 0.2456], ["Te", "1b", 0.5, 0.5, 0.7028]], "relaxed_in": "r²SCAN+rVV10", "starting_structure": "a calculated one from the Alexandria database"}}, "ground_state": {"method": "r²SCAN+rVV10", "program": "dft", "energy_above_hull_meV_per_atom": 149, "magnetic_order": "none"}, "notes_on_the_results": {"notes": ["The shortest contact between the crystal's layers is As–Te, which may be partly a chemical bond, unlike those in the van der Waals crystals of our tests."]}, "run_times": {"this_property": ["r²SCAN+rVV10 single point, 5 runs (4 atoms): from 8 s (196 k-points, cell with vacuum) to 40 s (2,352 k-points) on 4 vCPUs, summing to 1.8 min.", "r²SCAN+rVV10 single point (4 atoms, 2,352 k-points): 19 s on 16 vCPUs (AMD EPYC).", "r²SCAN+rVV10 relaxation in a fixed cell, 2 runs (4 atoms, 196 k-points, cell with vacuum, 4 steps): 11 s each on 4 vCPUs (AMD EPYC).", "r²SCAN+rVV10 single point with band energies (4 atoms, 196 k-points, bands at 111 k-points, cell with vacuum): 16 s on 4 vCPUs (AMD EPYC).", "Together these used 15 vCPU-minutes."]}}